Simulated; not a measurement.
{"fragment": "CH3C(CH2)CH3", "formula": "C4H8", "face": "RuAl(110)", "about": "Part of a network of reactions for the thermal atomic layer deposition of RuAl on itself. The slab was cut from the crystal at rev-vdW-DF2's lattice (a = 2.993 Å), and is 6.3 Å thick, with its lowest 50% of atoms held and Al and Ru outermost. In rev-vdW-DF2 its surface energy is 42% above that of the lowest face that was tried, (100), at chemical potentials midway between those of the film's equilibria with its two neighbouring solids. In rev-vdW-DF2's tests of this slab with Cl, CO and an adatom, a finer k-mesh than the energies' moved an energy of adsorption by up to 0.007 eV (0.4%), a wider cell (where the site was the same) by 0.01 eV (0.6%), and more held layers by 0.05 eV (2.7%), where the percentages are of those energies' mean size. The clean slab has no moment in rev-vdW-DF2, but r²SCAN+rVV10 has a magnetic state that is 1 meV an atom lower, which isn't used.", "method": "Plane-wave PAW DFT. rev-vdW-DF2 made the structures and vibrations, from starts that learned potentials proposed, and r²SCAN+rVV10, optB88-vdW and RPBE are single points on those structures. optB88-vdW is close kin to rev-vdW-DF2, so their agreement shows little, and RPBE has no dispersion, so it binds large fragments too weakly. A star marks what is adsorbed. Each fragment is alone in its cell on a clean face, where a film that grows is crowded and rough. Energies are electronic, with no zero-point energy unless they say so. The slab is Al32Ru32, with its lowest 32 atoms held, in a cell of 1.01 nm² by 22.5 Å, with a dipole correction. Its k-mesh is 2×2 shifted for structures and 3×3 for energies, which are extrapolated from a Gaussian smearing of 0.2 eV. Each energy had a search for lower electronic states. rev-vdW-DF2's also tested for a magnet, and the other methods have spin only where it found one. Free molecules and solids were relaxed in rev-vdW-DF2 too, in cells and meshes of their own, and each method has one cutoff for them and the slab. Atoms count as bonded within 1.22 times the sum of their covalent radii plus 0.1 Å, and hollows of different stacking aren't told apart. Wavenumbers are with the slab held still, so by the reduced mass the stretch of a bond to one of its atoms is too low, by up to about half where that atom is much the lighter.", "search": "The learned potential PET-MAD relaxed 112 starts, which were made by docking it at random sites. It then tried 64 changes to the lowest. Another learned potential relaxed 144 more starts. DFT relaxed 4 of the proposed structures.", "known_errors": ["Against 9 binding energies of H, O and small molecules on Ru, Rh and Ir, derived from measurements, the mean absolute error was 0.33 eV (29% of the mean size) in rev-vdW-DF2, 0.49 (43%) in r²SCAN+rVV10, 0.33 (29%) in optB88-vdW and 0.29 (25%) in RPBE. In rev-vdW-DF2, all of them were too strong. RPBE's error is mostly that of NH₃ and two alkanes, which it binds too weakly or not at all. In rev-vdW-DF2, 7 differences between them of over 0.2 eV (0.61 on average) were 25% off, and 100% had the right sign. So rev-vdW-DF2 missed our pass mark (0.2 eV and 25%, with differences under 50% off and 85% right in sign). Trends between faces are barely tested. No measured case had a halogen, a precursor or a large ligand, or was on Mo or a compound.", "A random 75 early fragments were searched again, about three times as hard and from another seed. In rev-vdW-DF2 that found a state over 0.1 eV lower (3% of a mean formation energy) in 6 of them, by at most 0.8 eV. The larger ones among them had had about 50 to 65 starts on PET-MAD, where later ones have 112."], "adsorption_energy_eV": {"reaction": "CH3C(CH2)CH3(g) → CH3C(CH2)CH3*", "rev-vdW-DF2": -1.28, "r²SCAN+rVV10": -1.46, "optB88-vdW": -1.2, "RPBE": -0.19, "range": "1.27 eV, 123% of their mean size (0.26 eV without RPBE)", "signs": "agree"}, "formation_energy_eV": {"reaction": "4 CH4(g) → CH3C(CH2)CH3* + 4 H2(g)", "rev-vdW-DF2": 2.01, "r²SCAN+rVV10": 2.24, "optB88-vdW": 2.07, "RPBE": 3.49, "range": "1.48 eV, 60% of their mean size (0.23 eV without RPBE)", "signs": "agree"}, "desorption": {"about": "Whole, by detailed balance with an ideal gas, assuming that every collision sticks with no barrier, on 15 sites a nm². It may react sooner. The adsorbate's atoms vibrate harmonically on a rigid slab, with imaginary modes and those under 50 cm⁻¹ raised to that, which understates the entropy of what is loosely bound.", "°C": [200, 300, 400], "rev-vdW-DF2_zero_point_change_on_adsorbing_eV": -0.01, "free_energy_of_adsorption_at_10_Pa_eV": {"rev-vdW-DF2": [0.01, 0.28, 0.55], "r²SCAN+rVV10": [-0.16, 0.11, 0.37], "optB88-vdW": [0.09, 0.37, 0.63]}, "log10_rate_constant_per_s": {"rev-vdW-DF2": [4.2, 6.5, 8.1], "r²SCAN+rVV10": [2.3, 4.9, 6.8], "optB88-vdW": [5.0, 7.2, 8.7], "range": [2.7, 2.3, 1.9]}, "unbound_at_this_structure_or_too_weakly_bound_for_a_rate_in": ["RPBE"]}, "in_rev-vdW-DF2": {"bonded": "C to 1 Al and 2 Ru; C to 1 Ru", "bonds_to_the_slab_Å": {"C1–Ru(s)": [2.23, 2.44], "C1–Al(s)": [2.42], "C4–Ru(s)": [2.19]}, "own_bonds_Å": {"C1–H2": 1.15, "C1–C4": 1.46, "C4–C5": 1.52, "C4–C9": 1.52}, "bader_charge_e": -0.44, "bader_charges_e": {"C1": -0.38, "C4": -0.07, "C5": 0.03, "C9": 0.03}, "work_function_eV": {"clean": 4.91, "with_it": 4.4}, "d_band_centre_of_the_bonded_atoms_when_clean_eV": -0.83, "largest_move_of_a_slab_atom_Å": 0.2, "wavenumbers_cm-1": "61 82 121 202 214 265 279 350 392 431 489 755 772 923 954 982 1027 1031 1086 1194 1242 1324 1344 1362 1406 1420 1427 1440 2468 2884 2889 2892 2954 2963 2990 2997", "poses_and_their_eV_above_it_on_the_structures_mesh": [["C to 1 Al and 2 Ru; C to 1 Ru", 0.0], ["C to 1 Ru (×2)", 0.08], ["C to 1 Ru (×2)", 0.11]], "structure_Å": "C1 0.00 0.00 1.82; H2 -0.17 -1.12 2.00; H3 -0.89 0.56 2.18; C4 1.26 0.52 2.34; C5 2.23 -0.46 2.99; H6 1.96 -0.57 4.06; H7 2.20 -1.46 2.54; H8 3.27 -0.10 2.95; C9 1.19 1.82 3.12; H10 2.14 2.36 3.08; H11 0.40 2.48 2.75; H12 0.98 1.60 4.19; Al(s) -1.30 0.83 -0.05; Ru(s) -0.35 -1.64 0.04; Ru(s) 1.31 0.73 0.16"}, "run_times": ["a search for a fragment's poses with the learned potential PET-MAD (76 atoms): 467 s on 16 vCPUs (Intel Xeon).", "relaxations with a learned potential, and not DFT (76 atoms): 18 s on one shared H100.", "rev-vdW-DF2 relaxation of a slab, 5 runs (64 to 76 atoms): 22 to 114 s each on 16 vCPUs (AMD EPYC, Intel Xeon).", "rev-vdW-DF2 single point on a slab, with a search for lower electronic states, 4 runs (64 to 76 atoms): 40 to 566 s each on 16 vCPUs (Intel Xeon).", "r²SCAN+rVV10 single point on a slab, with a search for lower electronic states, 2 runs (64 to 76 atoms): 60 to 99 s each on 16 vCPUs (AMD EPYC).", "optB88-vdW single point on a slab, with a search for lower electronic states, 2 runs (64 to 76 atoms): 44 to 61 s each on 16 vCPUs (Intel Xeon).", "RPBE single point on a slab, with a search for lower electronic states, 2 runs (64 to 76 atoms): 22 to 61 s each on 16 vCPUs (Intel Xeon).", "rev-vdW-DF2 force constants of an adsorbate by finite differences in the DFT code, 2 runs (76 atoms): 991 to 1,414 s each on 16 vCPUs (Intel Xeon)."]}